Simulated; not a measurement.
{"formula": "CH4LiN3", "space_group": "P2_1/c", "property": "one free layer's structure and bands, and the energy to peel it off the crystal", "method": {"name": "r²SCAN+rVV10, with HSE06 for the gap that is marked so", "program": "dft", "known_error": "In our tests its exfoliation energies lay within the wide scatter of measurements for three crystals and 35% under the one measurement for a fourth, the gaps of 11 monolayers were on average a fifth narrower than tunnelling spectra give on a substrate (which itself narrows them), and the ionisation energies of three dichalcogenides were within 0.15 eV of the usual values on a substrate, so that with the narrow gaps their affinities came out 0.4 to 0.6 eV too large, while wide-gap BN's ionisation energy was 1.5 eV too small. Those tests were all without HSE06."}, "notes": ["The layers touch through hydrogen atoms and may be held by hydrogen bonds, which hold none of the crystals in our tests.", "X lies along the layer's a, and Y along its b.", "The layer's values leave out spin–orbit coupling.", "The shortest contact between the crystal's layers is H–H.", "The layer was relaxed with about 14 Å of vacuum between its images, keeping its symmetry, and wasn't tested for distortions or unstable vibrations. Its cell is converged to about 0.3% by its stress, with any steps made between relaxations in fixed cells.", "The space group and the ground state are the bulk crystal's, as are the sizes of the errors in the later notes, though their warnings about the method hold for the layer too.", "The remaining notes are on the crystal's structure and ground state.", "The gap in r²SCAN+rVV10 is typically 20 to 30% too narrow, by our tests."], "caution": "Some of these results are doubtful; see the notes after them.", "structure": {"free_layer": {"layer_group_in_its_standard_setting": "p2_1/b11", "cell": {"a": 4.429, "b": 8.911, "gamma": 90.0}, "columns": ["element", "x", "y", "height_Å"], "atoms": [["Li", 0.1294, 0.4546, -1.045], ["Li", 0.3706, 0.9546, -1.045], ["Li", 0.6294, 0.0454, 1.045], ["Li", 0.8707, 0.5454, 1.045], ["C", 0.6295, 0.6533, -1.771], ["C", 0.8705, 0.1533, -1.771], ["C", 0.1295, 0.8467, 1.771], ["C", 0.3705, 0.3467, 1.771], ["N", 0.0026, 0.02, -2.252], ["N", 0.4974, 0.52, -2.252], ["N", 0.5347, 0.7857, -2.211], ["N", 0.9653, 0.2857, -2.211], ["N", 0.6605, 0.1336, -0.837], ["N", 0.8395, 0.6336, -0.837], ["N", 0.1605, 0.3664, 0.837], ["N", 0.3395, 0.8664, 0.837], ["N", 0.0347, 0.7143, 2.211], ["N", 0.4653, 0.2143, 2.211], ["N", 0.5026, 0.48, 2.252], ["N", 0.9974, 0.98, 2.252], ["H", 0.104, 0.0349, -3.148], ["H", 0.396, 0.5349, -3.148], ["H", 0.1224, 0.2709, -2.94], ["H", 0.3776, 0.7709, -2.94], ["H", 0.6502, 0.4323, -2.289], ["H", 0.8498, 0.9323, -2.289], ["H", 0.5759, 0.2363, -0.59], ["H", 0.9241, 0.7363, -0.59], ["H", 0.0759, 0.2637, 0.59], ["H", 0.4241, 0.7637, 0.59], ["H", 0.1502, 0.0677, 2.289], ["H", 0.3498, 0.5677, 2.289], ["H", 0.6224, 0.2291, 2.94], ["H", 0.8776, 0.7291, 2.94], ["H", 0.604, 0.4651, 3.148], ["H", 0.896, 0.9651, 3.148]], "relaxed_in": "r²SCAN+rVV10"}, "bulk_crystal": {"cell": {"a": 7.145, "b": 4.473, "c": 8.98, "beta": 102.9}, "sites": [["Li", "4e", 0.1498, 0.1202, 0.4806], ["C", "4e", 0.2502, 0.6297, 0.699], ["N", "4e", 0.1184, 0.6593, 0.1554], ["N", "4e", 0.3136, 0.0131, 0.0803], ["N", "4e", 0.3194, 0.5487, 0.8437], ["H", "4e", 0.0889, 0.565, 0.251], ["H", "4e", 0.3163, 0.631, 0.4912], ["H", "4e", 0.4244, 0.1075, 0.3493], ["H", "4e", 0.4389, 0.1284, 0.1151]], "relaxed_in": "r²SCAN+rVV10", "starting_structure": "a measured one from the Crystallography Open Database"}}, "values": {"exfoliation_energy_meV_per_Å2": 28.1, "exfoliation_energy_meV_per_atom": 31, "layer_band_gap_eV": 3.78, "layer_gap_is_direct": false, "layer_least_direct_gap_eV": 3.91, "layer_valence_top_at": "a point 0.7 of the way from Γ to X", "layer_conduction_bottom_at": "Γ", "layer_band_gap_hse06_eV": 4.22, "layer_ionisation_energy_eV": 4.37, "layer_electron_affinity_eV": 0.59, "layer_magnetic_order": "none", "layer_thickness_between_outermost_nuclei_Å": 6.3, "layer_strain_when_freed_percent": {"least": -1.0, "greatest": -0.8}, "layer_spacing_in_the_crystal_Å": 6.97, "shortest_contact_between_layers_Å": 2.17}, "ground_state": {"method": "r²SCAN+rVV10", "program": "dft", "energy_above_hull_meV_per_atom": 10, "magnetic_order": "none"}, "notes_on_the_results": {"notes": ["Where the edges lie is less sure than the gap, since other valleys may come close.", "In HSE06, by the DFT code, at the same positions and without spin–orbit coupling, the layer's gap is 4.22 eV, indirect by 0.15 eV. The crystal's gap in HSE06 is 5.82 eV.", "The lowest empty level lies so near the vacuum's that it may be a diffuse state, which spreads out from the layer's faces. Its depth, and so the gap and the affinity, can depend much on the functional."]}, "run_times": {"this_property": ["r²SCAN+rVV10 single point, 8 runs (36 atoms): from 6 s to 8 s (both of those: 60 k-points) on 16 vCPUs (AMD EPYC), summing to 58 s.", "r²SCAN+rVV10 relaxation in a fixed cell, 5 runs (36 atoms): from 9 s (15 k-points, cell with vacuum, 6 steps) to 14 s (15 k-points, cell with vacuum, 5 steps) on 16 vCPUs (AMD EPYC), summing to 57 s.", "r²SCAN+rVV10 single point with band energies, 2 runs (36 atoms, 15 k-points, cell with vacuum): 10 s (bands at 20 k-points) and 13 s (bands at 40 k-points) on 16 vCPUs (AMD EPYC).", "HSE06 single point with band energies (36 atoms, 15 k-points, bands at 1 k-point, cell with vacuum): 20 s on 32 vCPUs (AMD EPYC).", "HSE06 single point with band energies (36 atoms, 30 k-points, bands at 1 k-point): 19 s on 16 vCPUs (AMD EPYC).", "Together these used 53 vCPU-minutes."]}}